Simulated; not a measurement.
{"formula": "As2Se2S", "space_group": "R-3m", "property": "Seebeck coefficient against doping and temperature", "of": {"carriers": "holes"}, "method": {"name": "Boltzmann equation at a constant relaxation time, on r²SCAN's bands with spin–orbit coupling and without rVV10", "program": "The DFT code and BoltzTraP2 26.3.1", "known_error": "In our tests on 18 doped crystals with gaps under 1 eV in r²SCAN, it missed 76 measured coefficients by 24 μV/K in the median, and nine in ten by under 100. Our checks add no k-points between the lines that a note describes, so a value can occasionally be off by several times what they show, above all where many bands cross near an edge, as in a supercell."}, "notes": ["The undoped values hang on the gap, and the coefficient above all on the assumption that electrons and holes have the same relaxation time. At 300 K they hold only for a perfect crystal, since a real one's defects can outnumber so few carriers.", "Each mass is that of one parabolic band with as many holes and the same conductivity or Seebeck coefficient. Those are of the holes alone, and count the undoped crystal's own among them.", "The values without an axis are for grains of all orientations side by side.", "While one sign of carrier conducts, the coefficient depends on how the relaxation time changes with energy, and not on its length. The second set of values has scattering in proportion to the density of states, which in doped crystals missed measurements by more, nearly always falling short, and sometimes had the wrong sign.", "The highest power factor is sought among the dopings of 10¹⁷ to 10²¹ per cm³ that give the coefficient the carriers' own sign, and leave the Fermi level within 0.5 eV of the gap.", "Doping only moves the Fermi level in the static crystal's bands, which is crude at 10²¹ per cm³. Phonon drag and polarons are left out, and whether the crystal can be so doped or so heated isn't calculated."], "caution": "Some of these results are doubtful; see the notes after them.", "values": {"net_doping_per_cm3": [1e+18, 1e+19, 1e+20, 1e+21], "seebeck_coefficient_microvolt_per_K": {"300 K": [535, 346, 182, 57], "600 K": [611, 461, 270, 107], "900 K": [36, 424, 322, 144]}, "seebeck_coefficient_with_scattering_by_density_of_states_microvolt_per_K": {"300 K": [376, 192, 85, 18], "600 K": [265, 336, 169, 52], "900 K": [-268, 77, 227, 86]}, "seebeck_coefficient_by_axis_microvolt_per_K": {"a": {"300 K": [545, 355, 186, 60], "600 K": [605, 468, 276, 113], "900 K": [-22, 412, 329, 152]}, "c": {"300 K": [516, 330, 173, 49], "600 K": [627, 445, 255, 89], "900 K": [301, 461, 302, 121]}}, "conductivity_over_relaxation_time_1e18_per_ohm_m_s": {"300 K": [0.068, 0.68, 6.9, 57], "600 K": [0.066, 0.62, 6.1, 52], "900 K": [0.33, 0.62, 5.4, 47]}, "conductivity_over_relaxation_time_by_axis_1e18_per_ohm_m_s": {"a": {"300 K": [0.068, 0.69, 7.1, 62], "600 K": [0.07, 0.66, 6.6, 58], "900 K": [0.41, 0.7, 5.9, 53]}, "c": {"300 K": [0.068, 0.67, 6.3, 45], "600 K": [0.056, 0.55, 5.2, 39], "900 K": [0.18, 0.48, 4.3, 33]}}, "undoped_seebeck_coefficient_microvolt_per_K": {"300 K": -320, "600 K": -101, "900 K": -62}, "undoped_seebeck_coefficient_with_scattering_by_density_of_states_microvolt_per_K": {"300 K": -873, "600 K": -437, "900 K": -285}, "undoped_seebeck_coefficient_by_axis_microvolt_per_K": {"a": {"300 K": -469, "600 K": -184, "900 K": -116}, "c": {"300 K": 389, "600 K": 313, "900 K": 221}}, "undoped_conductivity_over_relaxation_time_1e18_per_ohm_m_s": {"300 K": 2.3e-05, "600 K": 0.023, "900 K": 0.34}, "undoped_conductivity_over_relaxation_time_by_axis_1e18_per_ohm_m_s": {"a": {"300 K": 2.8e-05, "600 K": 0.029, "900 K": 0.43}, "c": {"300 K": 1.2e-05, "600 K": 0.012, "900 K": 0.17}}, "undoped_carriers_of_each_sign_per_cm3": {"300 K": 110000000000000.0, "600 K": 1.4e+17, "900 K": 2.5e+18}, "fermi_level_below_the_valence_band_top_eV": {"300 K": [-0.07, 0.0, 0.07, 0.22], "600 K": [-0.23, -0.11, 0.02, 0.2], "900 K": [-0.33, -0.23, -0.05, 0.17]}, "conductivity_mass_in_electron_masses": {"300 K": [0.42, 0.41, 0.41, 0.5], "600 K": [0.45, 0.45, 0.46, 0.55], "900 K": [0.52, 0.52, 0.53, 0.61]}, "seebeck_mass_in_electron_masses": {"300 K": [1.4, 1.5, 1.8, 1.9], "600 K": [1.8, 1.8, 1.9, 1.9], "900 K": [1.9, 1.9, 1.9, 1.9]}, "highest_power_factor_over_relaxation_time_1e10_W_per_m_K2_s": {"300 K": 26, "600 K": 64, "900 K": 98}, "doping_at_that_power_factor_per_cm3": {"300 K": 2e+20, "600 K": 5e+20, "900 K": 8e+20}, "seebeck_coefficient_at_that_power_factor_microvolt_per_K": {"300 K": 126, "600 K": 150, "900 K": 160}, "gap_of_these_bands_eV": 0.56}, "structure": {"cell": {"a": 3.718, "c": 27.74}, "sites": [["As", "6c", 0, 0, 0.3924], ["Se", "6c", 0, 0, 0.2212], ["S", "3a", 0, 0, 0]], "relaxed_in": "r²SCAN+rVV10", "starting_structure": "a calculated one from the Alexandria database"}, "ground_state": {"method": "r²SCAN+rVV10", "program": "dft", "energy_above_hull_meV_per_atom": 46, "magnetic_order": "none"}, "notes_on_the_results": {"notes": ["The undoped crystal's own electrons and holes change the coefficient by 10 μV/K or more up to 10¹⁸ per cm³ at 600 K and up to 10¹⁹ at 900 K, and the second set's often at heavier doping and lower temperature too. Those values hang on the gap, and on giving electrons and holes the same relaxation time. r²SCAN usually makes a gap too narrow. HSE06 gives these bands a gap of 0.80 eV.", "The bands have a gap of 0.56 eV, against a gap of 0.63 eV without spin–orbit coupling.", "Within 0.3 eV of their top, the valence bands have maxima at Γ (one valley) and at a point near k = (0.19, 0, 1.42) (6 valleys, 0.06 eV lower). Here k is in the reciprocal axes of the conventional cell. Valleys with a barrier of under 15 meV between them count as one. Where two bands cross, the interpolation can make the crossing look like a valley.", "The sums count the calculated bands' states within 1.2 eV of the band edges, with BoltzTraP2's limit on the Fermi function's argument (fd._FD_XMAX) set to 60. For the second set, our script finds the mean squared velocity at each energy in bins of 0.005 meV, on up to eight randomly shifted k-meshes.", "BoltzTraP2 interpolated the bands from 904 k-points that symmetry leaves distinct, and misses further points near the edges by about 1 meV. The crystal's lattice planes lie up to 9.2 Å apart, so each k-point near a band edge was put on a line of 12 across the zone, at right angles to those planes. As a check, the sums were repeated with lines of half as many, and with a Fourier series that is smoother from one line to the next, each time with other random shifts. That changes the given tables of Seebeck coefficients and conductivities by 2% or less, with a coefficient's size taken as at least 86 μV/K and at most 500.", "The remaining notes are on the crystal's structure and ground state.", "Another structure of this formula, one from our own calculations in space group P1, lies 44 meV per atom below the crystal.", "At its size, the gap in r²SCAN+rVV10 is typically 20 to 40% too narrow, by our tests, and can be under half the real one."]}, "run_times": {"this_property": ["r²SCAN single point, 2 runs (5 atoms): 4 s (100 k-points) and 10 s (432 k-points) on 4 vCPUs.", "r²SCAN single point with band energies, 3 runs (5 atoms, 338 k-points): from 8 s (bands at 24 k-points) to 20 s (bands at 126 k-points) on 4 vCPUs (AMD EPYC), summing to 37 s.", "r²SCAN+SOC single point with band energies, 3 runs (5 atoms, 200 k-points): from 8 s (bands at 49 k-points) to 14 s (bands at 154 k-points) on 16 vCPUs (AMD EPYC), summing to 33 s.", "r²SCAN+SOC single point with band energies (5 atoms, 200 k-points, bands at 3 k-points): 17 s on 4 vCPUs (AMD EPYC).", "r²SCAN+SOC single point with band energies, 3 runs (5 atoms, 200 k-points): from 35 s (bands at 184 k-points) to 1.7 min (bands at 185 k-points) on 4 vCPUs (Intel Xeon), summing to 3.1 min.", "BoltzTraP2, band interpolation and Boltzmann transport, 3 runs (5 atoms, 5 bands): from 30 s to 59 s (both of those: 904 irreducible k-points) on 4 vCPUs (AMD EPYC), summing to 2.4 min.", "BoltzTraP2, band interpolation and search for valleys (5 atoms, 5 bands, 357 irreducible k-points): 18 s on 4 vCPUs (Intel Xeon).", "Together these used 36 vCPU-minutes."]}}